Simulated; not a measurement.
{"formula": "C5H5Cs", "space_group": "Pnma", "property": "electronic permittivity and Born charges", "method": {"name": "HSE06 perturbation theory, with the ions held, on the structure from r²SCAN+rVV10", "program": "dft", "known_error": "In our tests of HSE06 on 19 crystals without moments, the electronic permittivity was typically 2% from the measured one, and at worst 35% too low."}, "notes": ["The indices and the reflectance, at normal incidence, hold well below the gap and above the vibrations, and the polarisability is by Clausius and Mossotti's relation. A single permittivity is a mean over directions, and the single index and the reflectance follow from the mean electronic permittivity. The principal indices are listed lowest first, and the birefringence is their spread.", "Tensors have x along a and y in the plane of a and b, and a Born tensor is that of the atom at its site's listed position, with a row for each direction of the field. An element's sites are numbered in the structure's order.", "The structure's stability wasn't tested in HSE06.", "The remaining notes are on the crystal's structure and ground state.", "The gap in r²SCAN+rVV10 is typically 20 to 30% too narrow, by our tests."], "values": {"electronic_permittivity": 2.81, "refractive_index": 1.68, "principal_refractive_indices": [1.658, 1.672, 1.697], "birefringence": 0.039, "reflectance_below_the_gap": 0.064, "electronic_polarisability_Å3_per_formula_unit": 12.0, "electronic_permittivity_tensor": [[2.75, 0, 0], [0, 2.88, 0], [0, 0, 2.8]], "born_charges_e": [{"site": "Cs", "mean": 1.32, "tensor": [[1.76, 0, 0.01], [0, 1.15, 0], [-0.01, 0, 1.05]]}, {"site": "C1", "mean": -0.33, "tensor": [[-0.67, 0, -0.1], [0, 0.05, 0], [-0.08, 0, -0.37]]}, {"site": "C2", "mean": -0.34, "tensor": [[-0.53, -0.05, 0.27], [-0.05, -0.36, -0.12], [0.25, -0.1, -0.14]]}, {"site": "C3", "mean": -0.33, "tensor": [[-0.6, 0.07, 0.12], [0.1, -0.12, 0.13], [0.16, 0.16, -0.28]]}, {"site": "H1", "mean": 0.08, "tensor": [[0.21, 0, 0.19], [0, 0.08, 0], [0.16, 0, -0.04]]}, {"site": "H2", "mean": 0.07, "tensor": [[0.26, 0.01, -0.04], [0, -0.18, -0.06], [-0.06, -0.04, 0.14]]}, {"site": "H3", "mean": 0.07, "tensor": [[0.23, 0.03, -0.12], [0.02, 0, 0.17], [-0.12, 0.14, -0.04]]}]}, "structure": {"cell": {"a": 11.371, "b": 8.57, "c": 5.498}, "sites": [["Cs", "4c", 0.138, 0.25, 0.0188], ["C", "4c", 0.4265, 0.25, 0.0635], ["C", "8d", 0.1026, 0.6165, 0.7011], ["C", "8d", 0.1498, 0.6675, 0.9252], ["H", "4c", 0.4588, 0.25, 0.8786], ["H", "8d", 0.0904, 0.4975, 0.6394], ["H", "8d", 0.1796, 0.5954, 0.075]], "relaxed_in": "r²SCAN+rVV10", "starting_structure": "a measured one from the Crystallography Open Database"}, "ground_state": {"method": "r²SCAN+rVV10", "program": "dft", "energy_above_hull_meV_per_atom": 49, "magnetic_order": "none"}, "notes_on_the_results": {"notes": ["The remaining notes are on the crystal's structure and ground state.", "Its volume ends 7% smaller than in the measured structure from which it began. The calculation leaves out thermal and zero-point expansion."]}, "run_times": {"this_property": ["HSE06 single point (44 atoms, 6 k-points): 17 s on 16 vCPUs (Intel Xeon).", "HSE06 DFPT permittivity and Born charges with their ground state (44 atoms, 6 k-points, further k-points of its own for the field's response): 92 s on 16 vCPUs (Intel Xeon).", "Together these used 29 vCPU-minutes."]}}